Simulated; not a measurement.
{"series": "Wet etching of SiH₃–SiH₃, with 2 further water molecules", "what_changes": "the etchant", "about": "These values are gathered from the members' own records, and the series may have further members that aren't given here. A pair of members is compared in the methods that have both. The methods disagree on it if two put it in opposite orders, each by more than any stated margin, and it's otherwise too close to tell if one is within that margin. Signs are counted likewise. A percentage is null where the mean size is within the margin. Agreement between methods doesn't show that they're right.", "quantities": [{"quantity": "the free-energy barrier at 25 °C, in kJ/mol, as the largest rise from the separate reactants, their complex or an intermediate", "methods_and_checks": ["Each cluster is a free molecule, whose name gives the bond that breaks after a dash, or as atoms 1 and 2 of its SMILES, and one step's rate isn't a film's etch rate. The functionals' values are def2-TZVPD single points by PySCF 2.15.1, in SMD water unless another continuum is named, on B3LYP-D4's structures, which a learned potential proposed, and with B3LYP-D4's vibrations. Any CCSD(T) is Psi4 1.11's DLPNO, with MP2's correction to the basis limit and ωB97M-V's solvation. The separate reactants are the cluster alone, and the etchant with its waters, each at 1 mol/L but for water, which is pure. Every method's barrier is along the path whose top is the lowest found by ωB97M-V, though it may start from a minimum beside that path, and every method's highest free energy is on that same path, which needn't be the lowest by the other methods. These calculations missed their check against measurements. ωB97M-V's barriers are 13 kJ/mol (17%) off on average for molecules in water, and order 49 of 53 clearly different pairs rightly, but its differences are about as far off as the measured ones are large. Against films' etch rates it's 27 kJ/mol (30%) off for Si, Ge and their compounds, and 44 (54%) too low for metals' oxides. It orders only 24 of 35 clear pairs of films rightly, and wrongly makes nitride faster than silica in dilute HF, and Ge slower than Si in H₂O₂.", {"for": ["OH⁻"], "about": "Water's own path also runs in such a bath, so a barrier above water's doesn't mean that this etchant slows the step."}, {"for": ["H₂O₂, as an oxidant", "HO₂⁻, as an oxidant"], "about": "In our oxidations by peroxides, ωB97M-V is on average 14 kJ/mol (about 12% of the barrier) above CCSD(T) at 100 highest saddles whose O–O is over 1.7 Å, by up to 49, but on average level with it at 292 shorter ones. So a barrier with a long O–O is probably too high, and its choice between two mechanisms with unlike O–O lengths is unreliable."}, {"for": ["H₂O₂, as an oxidant", "HO₂⁻, as an oxidant"], "about": "The products' complex is the lowest oxidised form that was found, which may lie further steps beyond the last saddle."}], "members": [{"member": "water", "note": "Direct.", "ωB97M-V": 145.6, "PBE0-D3(BJ)": 141.5, "r²SCAN-D4": 138.5, "LC-ωPBE-D3(BJ)": 160.6, "CCSD(T)": 160.6, "ωB97M-V in C-PCM": 155.6}, {"member": "OH⁻", "note": "Associative.", "ωB97M-V": 37.6, "PBE0-D3(BJ)": 40.5, "r²SCAN-D4": 37.8, "LC-ωPBE-D3(BJ)": 42.1, "CCSD(T)": 42.2, "ωB97M-V in C-PCM": 34.6}, {"member": "HF", "note": "Associative.", "ωB97M-V": 114.6, "PBE0-D3(BJ)": 113.7, "r²SCAN-D4": 109.6, "LC-ωPBE-D3(BJ)": 124.6, "CCSD(T)": 131.4, "ωB97M-V in C-PCM": 137.0}, {"member": "F⁻", "note": "Associative. Its record lists a doubt.", "ωB97M-V": 71.1, "PBE0-D3(BJ)": 83.6, "r²SCAN-D4": 79.5, "LC-ωPBE-D3(BJ)": 97.7, "CCSD(T)": 75.7, "ωB97M-V in C-PCM": 68.0}, {"member": "HF₂⁻", "note": "Associative.", "ωB97M-V": 101.7, "PBE0-D3(BJ)": 110.9, "LC-ωPBE-D3(BJ)": 125.3, "CCSD(T)": 118.5, "ωB97M-V in C-PCM": 102.4}, {"member": "H₂O₂, as an oxidant", "note": "Oxidation in several steps. Its record lists a doubt.", "ωB97M-V": 125.2, "PBE0-D3(BJ)": 126.8, "r²SCAN-D4": 120.8, "LC-ωPBE-D3(BJ)": 141.1, "CCSD(T)": 136.6, "ωB97M-V in C-PCM": 134.3}, {"member": "HO₂⁻, as an oxidant", "note": "Oxidation in several steps.", "ωB97M-V": 57.2, "PBE0-D3(BJ)": 50.1, "r²SCAN-D4": 29.3, "LC-ωPBE-D3(BJ)": 85.2, "CCSD(T)": 48.9, "ωB97M-V in C-PCM": 46.9}]}, {"quantity": "the path's highest free energy above the separate reactants at 25 °C, in kJ/mol", "methods_and_checks": ["Each cluster is a free molecule, whose name gives the bond that breaks after a dash, or as atoms 1 and 2 of its SMILES, and one step's rate isn't a film's etch rate. The functionals' values are def2-TZVPD single points by PySCF 2.15.1, in SMD water unless another continuum is named, on B3LYP-D4's structures, which a learned potential proposed, and with B3LYP-D4's vibrations. Any CCSD(T) is Psi4 1.11's DLPNO, with MP2's correction to the basis limit and ωB97M-V's solvation. The separate reactants are the cluster alone, and the etchant with its waters, each at 1 mol/L but for water, which is pure. Every method's barrier is along the path whose top is the lowest found by ωB97M-V, though it may start from a minimum beside that path, and every method's highest free energy is on that same path, which needn't be the lowest by the other methods. These calculations missed their check against measurements. ωB97M-V's barriers are 13 kJ/mol (17%) off on average for molecules in water, and order 49 of 53 clearly different pairs rightly, but its differences are about as far off as the measured ones are large. Against films' etch rates it's 27 kJ/mol (30%) off for Si, Ge and their compounds, and 44 (54%) too low for metals' oxides. It orders only 24 of 35 clear pairs of films rightly, and wrongly makes nitride faster than silica in dilute HF, and Ge slower than Si in H₂O₂.", {"for": ["OH⁻"], "about": "Water's own path also runs in such a bath, so a barrier above water's doesn't mean that this etchant slows the step."}, {"for": ["H₂O₂, as an oxidant", "HO₂⁻, as an oxidant"], "about": "In our oxidations by peroxides, ωB97M-V is on average 14 kJ/mol (about 12% of the barrier) above CCSD(T) at 100 highest saddles whose O–O is over 1.7 Å, by up to 49, but on average level with it at 292 shorter ones. So a barrier with a long O–O is probably too high, and its choice between two mechanisms with unlike O–O lengths is unreliable."}, {"for": ["H₂O₂, as an oxidant", "HO₂⁻, as an oxidant"], "about": "The products' complex is the lowest oxidised form that was found, which may lie further steps beyond the last saddle."}], "members": [{"member": "water", "ωB97M-V": 145.6, "PBE0-D3(BJ)": 141.5, "r²SCAN-D4": 138.5, "LC-ωPBE-D3(BJ)": 160.6, "CCSD(T)": 160.6, "ωB97M-V in C-PCM": 155.6}, {"member": "OH⁻", "ωB97M-V": 37.6, "PBE0-D3(BJ)": 40.5, "r²SCAN-D4": 37.8, "LC-ωPBE-D3(BJ)": 42.1, "CCSD(T)": 42.2, "ωB97M-V in C-PCM": 34.6}, {"member": "HF", "ωB97M-V": 114.6, "PBE0-D3(BJ)": 113.7, "r²SCAN-D4": 109.6, "LC-ωPBE-D3(BJ)": 124.6, "CCSD(T)": 131.4, "ωB97M-V in C-PCM": 137.0}, {"member": "F⁻", "ωB97M-V": 71.1, "PBE0-D3(BJ)": 83.6, "r²SCAN-D4": 79.5, "LC-ωPBE-D3(BJ)": 97.7, "CCSD(T)": 75.7, "ωB97M-V in C-PCM": 68.0}, {"member": "HF₂⁻", "ωB97M-V": 101.7, "PBE0-D3(BJ)": 110.9, "LC-ωPBE-D3(BJ)": 125.3, "CCSD(T)": 118.5, "ωB97M-V in C-PCM": 102.4}, {"member": "H₂O₂, as an oxidant", "ωB97M-V": 125.2, "PBE0-D3(BJ)": 126.8, "r²SCAN-D4": 120.8, "LC-ωPBE-D3(BJ)": 141.1, "CCSD(T)": 136.6, "ωB97M-V in C-PCM": 134.3}, {"member": "HO₂⁻, as an oxidant", "ωB97M-V": 57.2, "PBE0-D3(BJ)": 50.1, "r²SCAN-D4": 29.3, "LC-ωPBE-D3(BJ)": 85.2, "CCSD(T)": 48.9, "ωB97M-V in C-PCM": 46.9}]}, {"quantity": "the free energy of the whole reaction with the neutral reagent, between separate molecules with no explicit water at 25 °C, in kJ/mol", "methods_and_checks": ["Each cluster is a free molecule, whose name gives the bond that breaks after a dash, or as atoms 1 and 2 of its SMILES, and one step's rate isn't a film's etch rate. The functionals' values are def2-TZVPD single points by PySCF 2.15.1, in SMD water unless another continuum is named, on B3LYP-D4's structures, which a learned potential proposed, and with B3LYP-D4's vibrations. Any CCSD(T) is Psi4 1.11's DLPNO, with MP2's correction to the basis limit and ωB97M-V's solvation. The separate reactants are the cluster alone, and the etchant with its waters, each at 1 mol/L but for water, which is pure.", "Against eight measured equilibria, ωB97M-V's net reactions are 28 kJ/mol (109%) too favourable for the four in which HF replaces a borate's OH, and 6 (47%) off on average for the rest.", {"for": ["HF"], "about": "Against the NBS tables (Wagman et al., J. Phys. Chem. Ref. Data 11, Suppl. 2, 1982), ωB97M-V in SMD hydrates a lone HF 14 kJ/mol (43%) too weakly, and a water 4 kJ/mol (16%) too strongly, which by itself makes the side with HF too high."}], "members": [{"member": "water", "ωB97M-V": -83.8, "PBE0-D3(BJ)": -62.8, "r²SCAN-D4": -75.6, "LC-ωPBE-D3(BJ)": -70.0, "CCSD(T)": -78.4, "ωB97M-V in C-PCM": -87.9}, {"member": "HF", "ωB97M-V": -116.2, "PBE0-D3(BJ)": -93.1, "r²SCAN-D4": -108.8, "LC-ωPBE-D3(BJ)": -101.3, "CCSD(T)": -111.1, "ωB97M-V in C-PCM": -117.5}, {"member": "H₂O₂, as an oxidant", "ωB97M-V": -502.7, "PBE0-D3(BJ)": -475.6, "r²SCAN-D4": -489.2, "LC-ωPBE-D3(BJ)": -490.9, "CCSD(T)": -512.1, "ωB97M-V in C-PCM": -504.9}], "agreement": {"margin": 4.0, "all methods": {"on_each_member's_sign": {"agree": 3, "disagree": 0}, "on_each_pair's_order": {"agree": 3, "disagree": 0}}, "PBE0-D3(BJ) against ωB97M-V": {"on_each_member's_sign": {"agree": 3, "disagree": 0}, "on_each_pair's_order": {"agree": 3, "disagree": 0}, "mean_difference": 23.7, "mean_absolute_difference_as_percent_of_the_mean_size": 10.1, "mean_absolute_difference_in_changes_between_members_as_percent_of_their_mean_size": 1.5}, "r²SCAN-D4 against ωB97M-V": {"on_each_member's_sign": {"agree": 3, "disagree": 0}, "on_each_pair's_order": {"agree": 3, "disagree": 0}, "mean_difference": 9.7, "mean_absolute_difference_as_percent_of_the_mean_size": 4.1, "mean_absolute_difference_in_changes_between_members_as_percent_of_their_mean_size": 1.5}, "LC-ωPBE-D3(BJ) against ωB97M-V": {"on_each_member's_sign": {"agree": 3, "disagree": 0}, "on_each_pair's_order": {"agree": 3, "disagree": 0}, "mean_difference": 13.5, "mean_absolute_difference_as_percent_of_the_mean_size": 5.8, "mean_absolute_difference_in_changes_between_members_as_percent_of_their_mean_size": 0.7}, "CCSD(T) against ωB97M-V": {"on_each_member's_sign": {"agree": 3, "disagree": 0}, "on_each_pair's_order": {"agree": 3, "disagree": 0}, "mean_difference": 0.367, "mean_absolute_difference_as_percent_of_the_mean_size": 2.8, "mean_absolute_difference_in_changes_between_members_as_percent_of_their_mean_size": 3.5}, "ωB97M-V in C-PCM against ωB97M-V": {"on_each_member's_sign": {"agree": 3, "disagree": 0}, "on_each_pair's_order": {"agree": 3, "disagree": 0}, "mean_difference": -2.53, "mean_absolute_difference_as_percent_of_the_mean_size": 1.1, "mean_absolute_difference_in_changes_between_members_as_percent_of_their_mean_size": 0.7}}}]}